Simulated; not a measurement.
{"formula": "Mn2Ru3Al", "space_group": "Cmmm", "property": "electric field gradients and quadrupole couplings", "method": {"name": "r²SCAN", "program": "dft", "known_error": "In our tests on 74 crystals, none a known magnet or with a U, 83 quadrupole couplings lay typically 10% from the measured ones, but small ones can be far off, and in four salts with nearly degenerate d orbitals Fe's Mössbauer splittings were mostly 1.6 to 3 times too large."}, "notes": ["The gradients are for atoms at rest. Vzz is the tensor's principal value of largest size. A coupling is the size of eQVzz/h, for the isotope's tabulated quadrupole moment Q (Stone, IAEA, INDC(NDS)-0833, 2021). A site's number counts its element's sites in the structure's order.", "The gradients are those of the magnetic state, whose order, uneven filling of the orbitals or slight distortion can give a site a gradient or an asymmetry that the structure's symmetry forbids. Where it makes a site's atoms differ, the largest is given. An NQR line leaves out the hyperfine field of that order, which would split it.", "The remaining notes are on the crystal's structure and ground state.", "r²SCAN can give a metal moments that are too large, or that the real one lacks, and can choose the wrong order.", "r²SCAN's large moments on Mn made several metals' volumes over 5% too large in our tests."], "caution": "Some of these results are doubtful; see the notes after them.", "structure": {"cell": {"a": 4.211, "b": 12.619, "c": 3.004}, "sites": [["Mn", "4i", 0, 0.3327, 0], ["Ru", "2c", 0.5, 0, 0.5], ["Ru", "4j", 0, 0.1671, 0.5], ["Al", "2a", 0, 0, 0]], "relaxed_in": "r²SCAN", "starting_structure": "a calculated one from the Alexandria database"}, "values": {"sites": {"Mn": {"Vzz_1e21_V_per_m2": 0.27, "asymmetry": 0.42, "isotope": "55Mn", "quadrupole_coupling_size_MHz": 2.15, "highest_NQR_line_MHz": 0.624}, "Ru1": {"Vzz_1e21_V_per_m2": 3.56, "asymmetry": 0.62, "isotope": "101Ru", "quadrupole_coupling_size_MHz": 39.6, "highest_NQR_line_MHz": 11.2}, "Ru2": {"Vzz_1e21_V_per_m2": -2.36, "asymmetry": 0.15, "isotope": "101Ru", "quadrupole_coupling_size_MHz": 26.2, "highest_NQR_line_MHz": 7.83}, "Al": {"Vzz_1e21_V_per_m2": 0.43, "asymmetry": 0.23, "Vzz_axis": "along c", "isotope": "27Al", "quadrupole_coupling_size_MHz": 1.52, "highest_NQR_line_MHz": 0.451}}}, "ground_state": {"method": "r²SCAN", "program": "dft", "energy_above_hull_meV_per_atom": 23, "magnetic_order": "antiferromagnetic"}, "notes_on_the_results": {"notes": ["By Löwdin's projections, Al's p orbital along the axis of Vzz holds 0.73 electrons, and the two across it 0.84 each on average. These counts move charge from anions to cations, so they compare only between sites with like neighbours, and to about 0.03 electron. In our tests an imbalance of under 0.2 electron followed the gradient poorly.", "At Mn, Ru1 and Ru2, a coarser mesh of k-points may change the gradient by up to a quarter, or by 0.04 × 10²¹ V/m² where it is small."]}, "run_times": {"this_property": ["r²SCAN single point with electric field gradients, 2 runs (12 atoms, spin-polarised): 27 s (540 k-points) and 40 s (1,152 k-points) on 16 vCPUs (AMD EPYC).", "r²SCAN single point (12 atoms, 540 k-points, spin-polarised): 30 s on 16 vCPUs (AMD EPYC).", "Together these used 26 vCPU-minutes."]}}